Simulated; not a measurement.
{"formula": "Tl3Pu2TiS6", "space_group": "C2/m", "property": "effective masses", "method": {"name": "r²SCAN without spin–orbit coupling or phonons, as the bare bands' conductivity masses, averaged over each edge's carriers at 300 K", "program": "The DFT code and BoltzTraP2 26.3.1"}, "notes": ["A carrier's mass is the harmonic mean over directions.", "The distance to the next band is the least at one k-point, among the states within 0.1 eV of the edge.", "A density-of-states mass is that of one band with both spins which would hold as many carriers.", "The moments are held in their order, which a real crystal may have lost at 300 K. Another order, even of nearly the same energy, can halve or double a heavy mass.", "In reality an actinide's 5f bands are much changed by spin–orbit coupling and by correlation, which are left out, so the figures for any edge that is made of them are only a rough guide.", "Coordinates of k are in the reciprocal axes of the conventional cell.", "The remaining notes are on the crystal's structure and ground state.", "A partly filled 5f shell has several states in r²SCAN, and a calculation can end in one that is up to 0.1 eV per atom above the lowest, with another gap and another ranking of the magnetic orders.", "r²SCAN puts the filled 5f levels of plutonium too high and the empty ones too low, so the real gap may be much wider than r²SCAN's.", "r²SCAN can choose the wrong magnetic order, or give one to a crystal that really has none."], "caution": "Some of these results are doubtful; see the notes after them.", "structure": {"cell": {"a": 6.966, "b": 11.784, "c": 7.745, "beta": 106.36}, "sites": [["Tl", "2a", 0, 0, 0], ["Tl", "4g", 0, 0.33, 0], ["Pu", "4h", 0, 0.1679, 0.5], ["Ti", "2d", 0, 0.5, 0.5], ["S", "4i", 0.2621, 0, 0.6972], ["S", "8j", 0.2185, 0.3457, 0.6926]], "relaxed_in": "r²SCAN", "starting_structure": "a calculated one from the Alexandria database"}, "values": {"electron_mass_mₑ": 6.0, "electron_masses_by_direction_mₑ": {"at 8° from [10−1]": 3.8, "along b": 8.1, "along [101]": 8.6}, "electron_density_of_states_mass_mₑ": 6.2, "effective_density_of_conduction_states_at_300_K_per_cm3": 3.9e+20, "conduction_bottom_at": "zone-boundary point k = (0, 0, 0.5)", "distance_to_the_next_conduction_band_of_its_spin_eV": 0.0, "distance_to_the_conduction_bottom_of_the_other_spin_eV": 0.47, "hole_mass_mₑ": 5.6, "hole_masses_by_direction_mₑ": {"at 7° from [101]": 3.6, "along b": 5.5, "along [10−1]": 14}, "hole_density_of_states_mass_mₑ": 4.3, "effective_density_of_valence_states_at_300_K_per_cm3": 2.2e+20, "valence_top_at": "Γ", "distance_to_the_next_valence_band_of_its_spin_eV": 0.0, "distance_to_the_valence_top_of_the_other_spin_eV": 1.02}, "ground_state": {"method": "r²SCAN", "program": "dft", "energy_above_hull_meV_per_atom": 40, "magnetic_order": "ferromagnetic", "kind_of_order_is_decided_in_this_method": false}, "notes_on_the_results": {"notes": ["HSE06 puts the conduction bottom at zone-boundary point k = (0, 1, 0), so the electrons' masses may differ from these.", "HSE06 puts the valence top near k = (0, 0.67, 0), so the holes' masses may differ from these.", "The gap of these bands, 0.32 eV, is well under HSE06's, 1.76, so their edges may be other states than the real ones, or have other shapes.", "The real crystal may be a metal, without these band edges.", "The remaining notes are on the crystal's structure and ground state.", "The ground state's moments on plutonium are the spins alone, without the orbital moments that spin–orbit coupling brings. The real moments on plutonium, and their order, may be quite different, or they may vanish.", "The magnetic order is undecided, since the lowest states are too close to rank with confidence."], "on_the_method": {"known_error": "We have no test on magnets or on bands as narrow as its electrons' and holes', whose masses depend strongly on the functional, and whose real carriers often hop as small polarons."}}, "run_times": {"this_property": ["r²SCAN single point with band energies, 5 runs (12 atoms, 160 k-points, spin-polarised): from 99 s (bands at 55 k-points) to 3.1 min (bands at 320 k-points) on 16 vCPUs (Intel Xeon), summing to 12 min.", "BoltzTraP2, band interpolation and Boltzmann transport (12 atoms, 11 bands, 566 irreducible k-points): 6 s on 4 vCPUs (AMD EPYC).", "Together these used 3.3 vCPU-hours."]}}